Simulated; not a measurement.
{"formula": "AgCoF3", "space_group": "R-3c", "property": "infrared spectrum", "method": {"name": "r²SCAN+U (U = 2.3 eV on Co), from the harmonic vibrations at Γ and the Born charges, with those charges from Berry phases, and with the electronic permittivity in HSE06", "program": "dft", "known_error": "In our tests of r²SCAN on 200 measured infrared and Raman lines of 41 crystals, half of the frequencies were within 1.6% and nine in ten within 7%, soft ones worst, but no intensity was compared with a measurement; none of those tests was on a magnet."}, "notes": ["In our tests HSE06's electronic permittivity was 5% below the measured one in MnO, and 7 to 25% below PBEsol+U's in four oxides.", "By symmetry, the optical modes are A1g + 4Eg, seen in Raman spectra alone; 3A2u + 5Eu, seen in infrared spectra alone; and 2A1u + 3A2g, seen in neither.", "Only a few kinds of bond are examined in naming a mode's motion, so it may also stretch others.", "The lines are at their harmonic, transverse frequencies. Stability away from Γ wasn't calculated. Intensities are areas, averaged over directions and for a mole of the formula as it's written. A relative one has the largest as 100, and is null where symmetry forbids the line. Brackets give the direction of the field that is absorbed. Only the main shares of the kinetic energy are given.", "The remaining notes are on the crystal's structure and ground state.", "In our tests on five chlorides and bromides, the gap in r²SCAN with a U was up to 1.5 eV too narrow. We have tested no fluoride, whose gap may be several eV too narrow.", "r²SCAN+U can choose the wrong magnetic order, or give one to a crystal that really has none."], "values": {"infrared_active_lines": 8, "strongest_line_cm-1": 431, "its_intensity_km_per_mol": 298, "total_intensity_km_per_mol": 1051, "highest_polar_longitudinal_frequency_cm-1": 501, "lines": [{"frequency_cm-1": 29, "symmetry": "Eg", "relative_intensity": null, "raman_active": true, "kinetic_energy": "F 90%"}, {"frequency_cm-1": 56, "symmetry": "A2g", "relative_intensity": null, "raman_active": false, "kinetic_energy": "Ag 100%"}, {"frequency_cm-1": 68, "symmetry": "A2u (∥ c)", "relative_intensity": 14, "raman_active": false, "kinetic_energy": "Ag 51%, F 30%, Co 19%"}, {"frequency_cm-1": 96, "symmetry": "Eg", "relative_intensity": null, "raman_active": true, "kinetic_energy": "Ag 87%"}, {"frequency_cm-1": 97, "symmetry": "Eu (⊥ c)", "relative_intensity": 15, "raman_active": false, "kinetic_energy": "F 52%, Ag 32%, Co 17%"}, {"frequency_cm-1": 145, "symmetry": "Eu (⊥ c)", "relative_intensity": 0, "raman_active": false, "kinetic_energy": "F 61%, Co 24%, Ag 16%"}, {"frequency_cm-1": 155, "symmetry": "A2u (∥ c)", "relative_intensity": 48, "raman_active": false, "kinetic_energy": "F 60%, Co 39%"}, {"frequency_cm-1": 210, "symmetry": "A2g", "relative_intensity": null, "raman_active": false, "kinetic_energy": "F 100%"}, {"frequency_cm-1": 210, "symmetry": "A1g", "relative_intensity": null, "raman_active": true, "kinetic_energy": "F 100%"}, {"frequency_cm-1": 225, "symmetry": "A1u", "relative_intensity": null, "raman_active": false, "kinetic_energy": "Co 91%"}, {"frequency_cm-1": 241, "symmetry": "Eu (⊥ c)", "relative_intensity": 52, "raman_active": false, "kinetic_energy": "Co 53%, F 42%"}, {"frequency_cm-1": 264, "symmetry": "Eg", "relative_intensity": null, "raman_active": true, "kinetic_energy": "F 97%"}, {"frequency_cm-1": 285, "symmetry": "Eu (⊥ c)", "relative_intensity": 72, "raman_active": false, "kinetic_energy": "Co 62%, F 37%", "motion": "stretches Co–F"}, {"frequency_cm-1": 286, "symmetry": "A1u", "relative_intensity": null, "raman_active": false, "kinetic_energy": "F 91%"}, {"frequency_cm-1": 319, "symmetry": "Eg", "relative_intensity": null, "raman_active": true, "kinetic_energy": "F 100%", "motion": "stretches Co–F"}, {"frequency_cm-1": 403, "symmetry": "A2u (∥ c)", "relative_intensity": 51, "raman_active": false, "kinetic_energy": "F 84%, Co 16%", "motion": "stretches Co–F"}, {"frequency_cm-1": 431, "symmetry": "Eu (⊥ c)", "relative_intensity": 100, "raman_active": false, "kinetic_energy": "F 82%, Co 18%", "motion": "stretches Co–F"}, {"frequency_cm-1": 502, "symmetry": "A2g", "relative_intensity": null, "raman_active": false, "kinetic_energy": "F 100%", "motion": "stretches Co–F"}]}, "structure": {"cell": {"a": 5.689, "c": 13.441}, "sites": [["Ag", "6a", 0, 0, 0.25], ["Co", "6b", 0, 0, 0], ["F", "18e", 0.4185, 0, 0.25]], "relaxed_in": "r²SCAN+U (U = 2.3 eV on Co)", "starting_structure": "a calculated one from the Alexandria database"}, "ground_state": {"method": "r²SCAN+U", "program": "dft", "energy_above_hull_meV_per_atom": 0, "magnetic_order": "antiferromagnetic"}, "notes_on_the_results": {"notes": ["The Born charges, as means over directions and each element's atoms, are 1.39 for Ag, 2.31 for Co and −1.23 for F. A line's dipole needn't follow from the mean Born charges, since their principal values run from −1.59 to −1.03 for F."]}, "run_times": {"this_property": ["r²SCAN+U finite-difference Γ-point phonons with their ground state (10 atoms, 5×5×5 k-mesh, spin-polarised): 5.0 min on 16 vCPUs (Intel Xeon).", "r²SCAN+U single point with Berry-phase polarisation (10 atoms, 6×6×6 k-mesh, spin-polarised): 21 s on 4 vCPUs (Intel Xeon).", "r²SCAN+U single point with Berry-phase polarisation, 5 runs (10 atoms, 6×6×6 k-mesh, spin-polarised): 26 to 52 s each on 16 vCPUs, summing to 3.5 min.", "HSE06 single point (10 atoms, 50 k-points, spin-polarised): 55 s on 16 vCPUs (Intel Xeon).", "HSE06 DFPT permittivity and Born charges with their ground state (10 atoms, 50 k-points, further k-points of its own for the field's response, spin-polarised): 9.9 min on 16 vCPUs (Intel Xeon).", "Together these used 5.2 vCPU-hours."]}}